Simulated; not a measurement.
{"material": "AlN with Si on 6.25% of the cation sites and compensating vacancies on 2.08% of the cation sites, stress-free", "series": ["AlN with 3 X on cation sites and 1 cation vacancy, in a cell of 48 formula units, stress-free: the element X changes", "Wurtzites with 3 Si on cation sites and 1 cation vacancy, in a cell of 48 formula units, stress-free: the host changes", "AlN with 3n Si on cation sites and n cation vacancies, in a cell of 48 formula units, stress-free: the number n changes"], "method": "Plane-wave PAW DFT in our DFT code, with static nuclei, in a neutral periodic cell of 48 formula units, Al44Si3N48. Structures were searched with the learned potential PET-MAD, which also proposed the steps, and relaxed on r²SCAN+rVV10's forces at the k-point (¼, ¼, ¼). Values in r²SCAN, PBEsol and LDA are each relaxed again in that functional, on its own lattice, and HSE06's are single points on the r²SCAN+rVV10 structures. Energies, gaps and charges are taken on four k-points that include Γ, after a search for lower electronic states, which also tries spin in the main method, and in the others if the gap is narrow. A gap is between the last filled and the first empty level there, a defect's included. The smooth cutoff is centred at 570 eV, or 510 eV in HSE06. The cell's size and c/a are free, and it keeps its hexagonal shape. The cations are in one fixed quasi-random arrangement. Coordinations are Hoppe's effective ones, with their weighted bond lengths. The dopants' and vacancies' sites aren't searched again in the reversed state, so it can differ in energy. Uniform reversal is a climbing elastic band on which the columns of atoms along c are held in step. The atoms are otherwise free. A barrier is its top over the starting state. That top wasn't tested for a second unstable direction, so a lower way may lie beside it. The polarisation is half the charge that a reversal moves along c, by Berry phases. Those phases, and the images' and the reversed state's energies, are at (¼, ¼, ¼). The steepest slope is the field along c at which the band's own path would run downhill throughout. Nothing is relaxed in a field, so it only estimates the intrinsic coercive field. Real films switch by nuclei and moving walls, at lower fields. The free path holds no atoms, and its barrier depends on the cell's size. It was searched with PET-MAD, on which its way between the saddles rests. The other methods have only the saddle that is highest in the main one.", "known_errors": ["The checks against measurements give mean differences, for r²SCAN+rVV10 unless another method is named. Our marks were set beforehand. A value's is in brackets, and changes between compositions or stresses have to be within 50% of their size, with 80% going the right way.", "The polarisation, against the remanent one of AlScN, AlBN, AlYN, AlGdN, GaScN and ZnMgO films: 7% off on 15 values (mark 10%); the changes are 37% off; 6 of 6 go the right way. This met our marks.", "The steepest slope of a uniform reversal's energy against its polarisation, in stress-free cells, against alloy films' coercive fields: 4.0 times as large on 9 values (mark 50%). This missed our marks. In clamped AlScN it's 6 times. Films switch by nuclei and moving walls.", "That slope's relative changes, against those of coercive fields: the changes are 39% off; 12 of 14 go the right way. This met our marks.", "Barriers have no measured values. Other dopants weren't checked, nor the effects of vacancies.", "VASP's r²SCAN+rVV10 differs by 1% on 6 barriers (of 228 meV per formula unit on average).", "In undoped crystals, on 24 barriers (of 409 meV per formula unit on average), the differences from the RPA are 3% for r²SCAN+rVV10, 4% for r²SCAN, 8% for PBEsol, 4% for LDA and 2% for HSE06.", "The free path is searched twice, the second time harder, and the lower sound one is kept. ", "Our DFT code warns that the Berry phases' mesh is coarse, but 2×2×4 k-points changed 7 polarisations by 0.2% at most.", "Another quasi-random arrangement of the dopants changed 12 uniform barriers by 4% on average, and 19 meV per formula unit at most."], "starting_state": {"r²SCAN+rVV10": {"a_A": 3.095, "c_A": 4.966, "c_over_a": 1.604, "mean_u": 0.3816, "least_and_most_buckling_of_a_column_A": [0.38, 0.69], "volume_per_cation_site_A3": 20.59, "by_element": {"Al": {"coordination": 4.0, "bond_A": 1.885, "bader_charge_e": 2.5}, "Si": {"coordination": 3.9, "bond_A": 1.764, "bader_charge_e": 3.16}, "N": {"coordination": 3.9, "bond_A": 1.875, "bader_charge_e": -2.49}}}, "gap_eV": {"r²SCAN+rVV10": 3.27, "HSE06": 4.03}}, "uniform_reversal": {"by the layered hexagonal structure": {"motion": "Each buckled layer flattens, and buckles the other way.", "barrier_meV_per_formula_unit": {"r²SCAN+rVV10": 220.1, "r²SCAN": 229.5, "PBEsol": 186.7, "LDA": 184.9, "HSE06": 217.8}, "polarisation_uC_per_cm2": {"r²SCAN+rVV10": 136.7, "r²SCAN": 136.4, "PBEsol": 135.5, "LDA": 137.7}, "steepest_slope_as_a_field_there_and_back_MV_per_cm": {"r²SCAN+rVV10": [31.2, 31.3], "r²SCAN": [32.1, 32.1], "PBEsol": [27.0, 27.1], "LDA": [27.4, 27.5]}, "reversed_state's_energy_meV_per_formula_unit": {"r²SCAN+rVV10": -0.3, "r²SCAN": -0.3, "PBEsol": -0.2, "LDA": -0.2}, "r²SCAN+rVV10": {"anions'_mean_travel_against_the_cations_A": 1.18, "effective_charge_of_an_anion_over_that_travel_e": -2.98, "images": {"charge_switched_uC_per_cm2": [0.0, 8.1, 21.0, 40.9, 69.6, 106.5, 138.2, 166.9, 203.8, 232.4, 252.4, 265.2, 273.3], "energy_meV_per_formula_unit": [0.0, 17.6, 68.5, 139.6, 199.9, 220.3, 217.3, 220.4, 199.9, 139.5, 68.4, 17.5, -0.3], "largest_force_left_eV_per_A": 0.07}}, "top": {"r²SCAN+rVV10": {"a_A": 3.256, "c_A": 4.215, "c_over_a": 1.294, "mean_u": 0.5245, "least_and_most_buckling_of_a_column_A": [-0.12, -0.07], "volume_per_cation_site_A3": 19.35, "by_element": {"Al": {"coordination": 4.4, "bond_A": 1.926, "bader_charge_e": 2.53}, "Si": {"coordination": 4.1, "bond_A": 1.806, "bader_charge_e": 3.16}, "N": {"coordination": 4.3, "bond_A": 1.916, "bader_charge_e": -2.51}}}, "gap_eV": {"r²SCAN+rVV10": 3.65, "HSE06": 4.4}}}}, "lowest_free_path_found": {"search": "PET-MAD relaxed 10 paths, towards 1 reversed state. The one that was kept, by its r²SCAN+rVV10 top, began as the route by the layered hexagonal structure, taken by single columns. It has 26 high summits in PET-MAD, of which r²SCAN+rVV10 refined 1.", "barrier_meV_per_formula_unit": {"r²SCAN+rVV10": 69.5, "r²SCAN": 66.6, "PBEsol": 67.7, "LDA": 70.2, "HSE06": 67.5}, "r²SCAN+rVV10": {"barrier_eV_per_cell": 3.34, "barrier_over_the_lowest_uniform_one": 0.32, "columns_at_the_top": {"under a fifth of the way": 11, "on their way": 1, "over four fifths of the way": 12}}, "top": {"r²SCAN+rVV10": {"a_A": 3.102, "c_A": 5.021, "c_over_a": 1.619, "mean_u": 0.5031, "least_and_most_buckling_of_a_column_A": [-0.72, 0.73], "volume_per_cation_site_A3": 20.92, "by_element": {"Al": {"coordination": 3.9, "bond_A": 1.882, "bader_charge_e": 2.5}, "Si": {"coordination": 3.6, "bond_A": 1.747, "bader_charge_e": 3.13}, "N": {"coordination": 3.8, "bond_A": 1.871, "bader_charge_e": -2.49}}}, "gap_eV": {"r²SCAN+rVV10": 3.34, "HSE06": 4.11}}}, "changes": {"from": "AlN, stress-free", "the barrier to uniform reversal by the layered hexagonal structure, in meV per formula unit": {"r²SCAN+rVV10": -6.1, "r²SCAN": -5.3, "PBEsol": -7.8, "LDA": -9.2, "HSE06": -5.8, "methods_agree_on_the_sign": "yes"}, "the barrier on the lowest free path found, in meV per formula unit": {"r²SCAN+rVV10": -25.5, "r²SCAN": -24.8, "PBEsol": -24.8, "LDA": -25.8, "HSE06": -24.5, "methods_agree_on_the_sign": "yes"}, "the polarisation that reverses by the layered hexagonal structure, in μC/cm²": {"r²SCAN+rVV10": 1.7, "r²SCAN": 1.7, "PBEsol": 1.7, "LDA": 1.7, "methods_agree_on_the_sign": "yes"}}, "r²SCAN+rVV10_structure_at_the_top_by_the_layered_hexagonal_structure": {"cell_A": [[9.769, 0.0, 0.0], [0.0, 11.28, 0.0], [0.0, 0.0, 8.429]], "fractional_positions": {"Al": "0.9987 0.0003 0.9627; 0.1658 0.2507 0.9624; 0.9991 0.1668 0.2136; 0.1663 0.4176 0.2116; 0.0018 0.0007 0.4643; 0.1659 0.2502 0.4656; 0.9983 0.1674 0.7137; 0.1670 0.4171 0.7163; 0.9949 0.4988 0.9649; 0.1667 0.7484 0.9623; 0.9992 0.6662 0.2129; 0.1666 0.9164 0.2082; 0.0011 0.4994 0.4628; 0.1686 0.7500 0.4647; 0.9991 0.6657 0.7135; 0.1680 0.9169 0.7195; 0.3345 0.0006 0.9632; 0.5021 0.2561 0.9696; 0.3343 0.1683 0.2091; 0.5079 0.4220 0.2423; 0.5002 0.2456 0.4601; 0.3348 0.1693 0.7194; 0.3394 0.4964 0.9699; 0.5044 0.7466 0.9598; 0.3343 0.6659 0.2110; 0.5016 0.9148 0.2095; 0.3297 0.4997 0.4594; 0.4956 0.7525 0.4657; 0.3357 0.6642 0.7158; 0.5000 0.9155 0.7176; 0.6672 0.0000 0.9614; 0.8329 0.2554 0.9664; 0.6674 0.1656 0.2120; 0.8273 0.4223 0.2352; 0.6665 0.0006 0.4659; 0.8345 0.2499 0.4614; 0.6679 0.1695 0.7160; 0.8260 0.4189 0.6921; 0.6641 0.5009 0.9690; 0.8283 0.7467 0.9604; 0.8321 0.9144 0.2133; 0.8347 0.7516 0.4657; 0.6643 0.6571 0.6834; 0.8326 0.9143 0.7131", "Si": "0.3327 0.0006 0.4635; 0.5037 0.4188 0.6883; 0.6662 0.6630 0.2375", "N": "0.0006 0.9977 0.2259; 0.1682 0.2498 0.2272; 0.0015 0.1647 0.4758; 0.1674 0.4164 0.4797; 0.0004 0.9985 0.7256; 0.1675 0.2492 0.7250; 0.0002 0.1665 0.9761; 0.1675 0.4173 0.9728; 0.0026 0.5018 0.2254; 0.1680 0.7516 0.2260; 0.0020 0.6692 0.4753; 0.1772 0.9214 0.4776; 0.9982 0.5005 0.7268; 0.1678 0.7499 0.7253; 0.9990 0.6685 0.9757; 0.1686 0.9174 0.9738; 0.3339 0.9999 0.2316; 0.5009 0.2486 0.2285; 0.3330 0.1559 0.4784; 0.4856 0.4080 0.4757; 0.3349 0.0013 0.7220; 0.5003 0.2610 0.7256; 0.3352 0.1665 0.9739; 0.5003 0.4160 0.9839; 0.3327 0.5010 0.2268; 0.5042 0.7477 0.2275; 0.3324 0.6662 0.4781; 0.4884 0.9228 0.4762; 0.3454 0.4949 0.7270; 0.5025 0.7488 0.7217; 0.3345 0.6660 0.9734; 0.4989 0.9157 0.9749; 0.6658 0.9982 0.2276; 0.8319 0.2482 0.2247; 0.6665 0.1654 0.4792; 0.8451 0.4110 0.4696; 0.6653 0.9995 0.7239; 0.8332 0.2515 0.7274; 0.6653 0.1660 0.9734; 0.8314 0.4182 0.9835; 0.6657 0.5110 0.2177; 0.8271 0.7463 0.2273; 0.6644 0.6826 0.4598; 0.8356 0.9183 0.4761; 0.6543 0.4955 0.7364; 0.8287 0.7458 0.7220; 0.6658 0.6687 0.9898; 0.8329 0.9152 0.9749"}}, "run_times": ["one route's r²SCAN+rVV10 relaxations and elastic bands in our DFT code, with starts and steps from PET-MAD (95 atoms): 757 s on 8 vCPUs (Intel Xeon).", "a search for paths with PET-MAD, and its r²SCAN+rVV10 saddles in our DFT code, 2 runs (95 atoms): 2,057 to 4,063 s each on 16 vCPUs (AMD EPYC, Intel Xeon).", "r²SCAN+rVV10 single points in our DFT code, with a search for lower electronic states and Bader charges (95 atoms): 259 s on 8 vCPUs (AMD EPYC).", "the phases, bands and saddle relaxed again in r²SCAN, in our DFT code, with steps from PET-MAD (95 atoms): 436 s on 8 vCPUs (Intel Xeon).", "r²SCAN single points in our DFT code, with a search for lower electronic states (95 atoms): 227 s on 8 vCPUs (Intel Xeon).", "the phases, bands and saddle relaxed again in PBEsol, in our DFT code, with steps from PET-MAD (95 atoms): 227 s on 8 vCPUs (AMD EPYC).", "PBEsol single points in our DFT code, with a search for lower electronic states (95 atoms): 173 s on 8 vCPUs (Intel Xeon).", "the phases, bands and saddle relaxed again in LDA, in our DFT code, with steps from PET-MAD (95 atoms): 201 s on 8 vCPUs (AMD EPYC).", "LDA single points in our DFT code, with a search for lower electronic states (95 atoms): 71 s on 8 vCPUs (Intel Xeon).", "HSE06 single points in our DFT code, with a search for lower electronic states (95 atoms): 672 s on 16 vCPUs (AMD EPYC).", "r²SCAN+rVV10 single points in our DFT code, with a search for lower electronic states and Berry phases (95 atoms): 127 s on 16 vCPUs (AMD EPYC).", "r²SCAN single points in our DFT code, with a search for lower electronic states and Berry phases (95 atoms): 149 s on 8 vCPUs (Intel Xeon).", "PBEsol single points in our DFT code, with a search for lower electronic states and Berry phases (95 atoms): 120 s on 8 vCPUs (Intel Xeon).", "LDA single points in our DFT code, with a search for lower electronic states and Berry phases (95 atoms): 79 s on 8 vCPUs (AMD EPYC)."]}